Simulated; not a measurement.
{"formula": "Hf2ON2", "space_group": "P1", "property": "orbital make-up of the electronic states", "method": {"name": "r²SCAN, with Löwdin's projections of the states", "program": "our DFT code", "known_error": "In our tests on 61 crystals, our DFT code and VASP agreed within 0.05 eV on a centre and 1 point on a share nine times in ten, but another choice of orbitals often changes a share by 10 to 60% of itself, and typically moves a centre by 0.1 eV, or by 0.3 for an early metal's d and 0.7 for a metal's p."}, "notes": ["Our DFT code projects the states on free atoms' orbitals, made orthogonal by Löwdin's method, and our own script averages over energy, so counts and shares are approximate.", "A shell's centre is the mean energy of the middle 80% of its filled states, over all its element's atoms, and its marks are the means around their 10% and 90% points. Its count includes its share of the bonds, so a formally empty shell has one too.", "What a shell has below the lowest energy that is counted, as in the 2s bands of N, O and F, is left out, so its count can be short.", "Energies are from the valence-band top, and states are counted down to −12 eV. A shell may have gaps between its marks, so its centre is a mean and needn't be a level. Weight in a distant band can pull a mark far out, and the centre too.", "The shares of the highest filled and the lowest empty state are means over any states that are degenerate with them. Those within 0.3 eV can differ, since a flatter band nearby can outweigh that state.", "The rest of the states lies in shells that aren't named, such as most elements' outer s, or in no orbital, as between the atoms. Most metals' empty p shells aren't projected on, so their neighbours' counts and shares take in part of that weight.", "These states are calculated without spin–orbit coupling, which would split Hf 5d.", "The remaining notes are on the crystal's structure and ground state.", "The gap in r²SCAN is typically 20 to 30% too narrow, by our tests."], "values": {"filled_shells": {"Hf 5d": {"electrons_per_atom": 1.9, "centre_eV": -3.43, "lower_mark_eV": -5.4, "upper_mark_eV": -1.3}, "O 2p": {"electrons_per_atom": 5.0, "centre_eV": -4.19, "lower_mark_eV": -5.5, "upper_mark_eV": -1.8}, "N 2p": {"electrons_per_atom": 4.2, "centre_eV": -2.29, "lower_mark_eV": -4.4, "upper_mark_eV": -0.7}}, "shares_within_0.3_eV_of_the_valence_band_top_percent": {"N 2p": 81, "Hf 5d": 10, "O 2p": 5, "the rest": 5}, "shares_within_0.3_eV_of_the_conduction_band_bottom_percent": {"Hf 5d": 89, "N 2p": 6, "O 2p": 2, "the rest": 3}, "shares_of_the_highest_filled_state_percent": {"N 2p": 83, "Hf 5d": 8, "O 2p": 5, "the rest": 4}, "shares_of_the_lowest_empty_state_percent": {"Hf 5d": 91, "N 2p": 5, "O 2p": 2, "the rest": 2}}, "structure": {"cell": {"a": 8.693, "b": 8.703, "c": 8.711, "alpha": 109.41, "beta": 109.48, "gamma": 109.4}, "sites": [["Hf", "1a", 0, 0, 0], ["Hf", "1a", 0.0041, 0.4779, 0.4836], ["Hf", "1a", 0.0356, 0.2459, 0.776], ["Hf", "1a", 0.2165, 0.453, 0.2399], ["Hf", "1a", 0.2462, 0.6942, 0.9542], ["Hf", "1a", 0.2524, 0.2067, 0.4536], ["Hf", "1a", 0.2951, 0.0305, 0.7478], ["Hf", "1a", 0.4741, 0.7377, 0.6999], ["Hf", "1a", 0.4897, 0.4702, 0.9807], ["Hf", "1a", 0.5128, 0.9926, 0.5034], ["Hf", "1a", 0.534, 0.238, 0.2771], ["Hf", "1a", 0.7265, 0.9631, 0.2468], ["Hf", "1a", 0.7457, 0.7738, 0.5276], ["Hf", "1a", 0.7542, 0.2757, 0.0286], ["Hf", "1a", 0.7777, 0.5151, 0.7393], ["Hf", "1a", 0.9594, 0.7292, 0.2002], ["O", "1a", 0.0379, 0.9679, 0.7528], ["O", "1a", 0.059, 0.7664, 0.0136], ["O", "1a", 0.2295, 0.7636, 0.7345], ["O", "1a", 0.2308, 0.9407, 0.4548], ["O", "1a", 0.4503, 0.9522, 0.2138], ["O", "1a", 0.5137, 0.7352, 0.9625], ["O", "1a", 0.739, 0.7102, 0.2642], ["O", "1a", 0.7595, 0.5234, 0.4709], ["N", "1a", 0.0152, 0.5399, 0.2708], ["N", "1a", 0.2422, 0.4559, 0.5083], ["N", "1a", 0.2614, 0.2543, 0.7178], ["N", "1a", 0.2722, 0.2238, 0.2147], ["N", "1a", 0.2792, 0.5072, 0.0386], ["N", "1a", 0.4709, 0.7168, 0.4452], ["N", "1a", 0.4878, 0.2491, 0.0245], ["N", "1a", 0.5374, 0.2593, 0.5338], ["N", "1a", 0.5427, 0.0201, 0.7604], ["N", "1a", 0.7314, 0.4842, 0.9493], ["N", "1a", 0.7317, 0.7476, 0.7637], ["N", "1a", 0.7742, 0.2159, 0.2572], ["N", "1a", 0.7764, 0.0304, 0.5217], ["N", "1a", 0.954, 0.2124, 0.9752], ["N", "1a", 0.9657, 0.9928, 0.2287], ["N", "1a", 0.9894, 0.4497, 0.721]], "relaxed_in": "r²SCAN", "starting_structure": "a calculated one from the Materials Project"}, "ground_state": {"method": "r²SCAN", "program": "our DFT code", "energy_above_hull_meV_per_atom": 2, "magnetic_order": "none"}, "run_times": {"this_property": ["Our DFT code, r²SCAN single point with density of states (40 atoms, 4×4×4 k-mesh, 8×8×8 k-mesh for the density of states): 14 min on 16 vCPUs (AMD EPYC)."]}}